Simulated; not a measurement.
{"formula": "CdO", "space_group": "P6_3mc", "property": "dielectric response", "method": {"name": "r²SCAN perturbation theory, at 0 K", "program": "dft", "known_error": "In our tests against measurements, in r²SCAN, electronic permittivities were typically 5% off (81 crystals)."}, "notes": ["The remaining notes are on the crystal's structure and ground state.", "The gap of an oxide of Zn, Cd, In or tetravalent Sn in r²SCAN is often half the real one."], "caution": "Some of these results are doubtful; see the notes after them.", "structure": {"cell": {"a": 3.652, "c": 5.626}, "sites": [["Cd", "2b", "1/3", "2/3", 0], ["O", "2b", "1/3", "2/3", 0.3947]], "relaxed_in": "r²SCAN", "starting_structure": "a calculated one from the Open Quantum Materials Database"}, "values": {"static_permittivity": null, "electronic_permittivity": null, "ionic_permittivity": null, "refractive_index": null, "principal_refractive_indices": null, "birefringence": null, "reflectance_below_the_gap": null, "electronic_polarisability_Å3_per_formula_unit": null, "static_permittivity_tensor": null, "electronic_permittivity_tensor": null, "born_charges_e": null, "infrared_active_frequencies_cm-1": null, "permittivity_that_each_adds": null, "other_optical_frequencies_cm-1": null, "highest_polar_longitudinal_frequency_cm-1": null}, "ground_state": {"method": "r²SCAN", "program": "dft", "energy_above_hull_meV_per_atom": 78, "magnetic_order": "none"}, "notes_on_the_results": {"notes": ["The k-mesh may be coarse for the vibrations. It wasn't refined further, since a small error in their forces would change the static permittivity by under 4%.", "The numbers that follow are only as calculated, and are too unsure to count as results. In r²SCAN the least direct gap is only 0.18 eV, under our limit of 0.3 eV, below which the response to a field may not be converged.", "Electronic permittivity ε∞, with the ions held: 8.41 in the plane of a and b and 6.78 along c, with a mean of 7.87. Well below the gap and above the vibrations, the mean gives a refractive index of 2.805, and the birefringence is 0.297, with the lower index for a field along c. The least direct gap is only 0.18 eV in r²SCAN, whose gaps are usually too narrow, so the electronic permittivity and the figures that grow with it may be too large. In our tests r²SCAN's ε∞ was 7% above measurement in GaAs, but 29% in Cu₂O, whose band edge has d states.", "Born charges in e, as means over directions: Cd +2.36, O −2.36. For a shift and a field along c they are +2.27 and −2.27.", "Static permittivity, with the ions free and the cell held: 13.3 in the plane of a and b and 12.8 along c, with a mean of 13.2. Of the 5.29 that the ions add to the mean permittivity, 3.26 comes from the vibration at 357 cm⁻¹ (kinetic energy 88% O and 12% Cd) and 2.02 from that at 303 cm⁻¹ (88% O and 12% Cd). The polar vibrations' mean frequency, weighted by what each adds and taken over inverse squares, is 333 cm⁻¹.", "Optical vibrations at Γ, without the longitudinal shift, in cm⁻¹: 59 (×2), 165, 303*, 357* (×2), 383 (×2), 436. Those marked * are infrared-active. The lowest optical vibration's kinetic energy is 90% Cd and 10% O, and the highest one's 98% O. With the field that a long polar wave brings, the highest frequency in any direction is 449 cm⁻¹, and that vibration's kinetic energy is 88% O and 12% Cd.", "The remaining notes are on the crystal's structure and ground state.", "The crystal's relaxation began in space group Cmc2_1 with 4 atoms in the primitive cell, and ended within 0.03 Å of the higher symmetry of space group P6_3mc.", "Started from a learned potential's guess instead, DFT relaxes the crystal into another form, with space group P6_3/mmc and 15.32 Å³ per atom, which is 30 meV per atom lower.", "The crystal lies 78 meV per atom above another structure of this formula, a measured one (COD 9006671) in space group Fm-3m."]}, "run_times": {"this_property": ["r²SCAN DFPT Γ-point phonons, permittivity and Born charges with their ground state (4 atoms, 600 k-points, 2,560-point k-mesh for the density and further k-points of its own for the field's response): 29 s on 16 vCPUs (AMD EPYC)."]}}